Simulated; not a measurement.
{"formula": "Rb2CePaS4", "space_group": "P2/m", "property": "magnetic ground state among collinear orders", "method": {"name": "r²SCAN+rVV10", "program": "dft", "known_error": "On compounds of Ce, Yb and the actinides in our tests, it told rightly whether a magnet has a net moment or is an antiferromagnet in 29 of 41, and gave moments to 30 of 43 that have no magnetic order. Its competing phases and elements may have used any of our builds. Put on one zero, their energies agreed within 0.13 meV per atom in nine of ten, but about one magnetic run in fifty ended in another state."}, "notes": ["The moments are spins alone, and a site's is that within a sphere whose radius is about 0.4 of its atom's shortest bond.", "The values with spin–orbit coupling rest on a further run, with no atom moved and the spins started along c. All the others leave it out. A small change in Ce's spin doesn't show that the coupling matters little.", "Few compounds of Pa have been made, so a missing competing phase is likelier than usual.", "r²SCAN leaves the 4f electron of trivalent Ce at the Fermi level, which can make an insulator a metal. A partly filled 4f shell has several states in r²SCAN, and a calculation can end in one that is up to 0.1 eV per atom above the lowest.", "A partly filled 5f shell has several states in r²SCAN, and a calculation can end in one that is up to 0.1 eV per atom above the lowest, with another gap and another ranking of the magnetic orders.", "The moments on protactinium are the spins alone, without the orbital moment, which opposes the spin and is usually as large or larger. The real moments on protactinium, and their order, may be quite different, or they may vanish.", "r²SCAN puts the filled 5f levels of protactinium too high and the empty ones too low, which can close a gap.", "r²SCAN+rVV10 can give a metal moments that are too large, or that the real one lacks, and can choose the wrong order.", "The moment on Ce is the spin alone, without the orbital moment, which opposes the spin and is usually larger."], "caution": "Some of these results are doubtful; see the notes after them.", "values": {"magnetic_order": "antiferromagnetic", "kind_of_order_is_decided_in_this_method": false, "net_moment_μB_per_formula_unit": 0.0, "site_moments_μB": {"Ce": [1.09, -1.09], "Pa": [1.24, -1.24]}, "with_spin_orbit": {"sizes_of_spin_moments_μB": {"Ce": 1.07, "Pa": 1.11}}, "without_it_on_the_same_k_points": {"sizes_of_spin_moments_μB": {"Ce": 1.09, "Pa": 1.22}}, "list_of_orders": [{"order": "parallel spins with another filling of the orbitals", "energy_meV_per_magnetic_atom": -19.7}, {"order": "spins opposed in none of the Pa–Pa pairs at 4.15 Å, none at 7.24 Å, all of the Ce–Ce pairs at 8.01 Å and all of the Ce–Pa pairs at 4.17 Å", "energy_meV_per_magnetic_atom": -1.9}, {"order": "parallel spins", "energy_meV_per_magnetic_atom": 0}, {"order": "the ground state's order (spins opposed in none of the Pa–Pa pairs at 4.15 Å, none at 7.24 Å, all of the Ce–Ce pairs at 8.01 Å and none of the Ce–Pa pairs at 4.17 Å)", "energy_meV_per_magnetic_atom": 1.0}, {"order": "spins opposed in all of the Pa–Pa pairs at 4.15 Å, all at 7.24 Å, none of the Ce–Ce pairs at 8.01 Å and half of the Ce–Pa pairs at 4.17 Å", "energy_meV_per_magnetic_atom": 24}]}, "structure": {"cell": {"a": 7.236, "b": 4.143, "c": 8.014, "beta": 107.39}, "sites": [["Rb", "1a", 0, 0, 0], ["Rb", "1e", 0.5, 0.5, 0], ["Ce", "1f", 0, 0.5, 0.5], ["Pa", "1g", 0.5, 0, 0.5], ["S", "2m", 0.2428, 0, 0.7014], ["S", "2n", 0.2751, 0.5, 0.3009]], "relaxed_in": "r²SCAN+rVV10", "starting_structure": "a calculated one from the Alexandria database"}, "ground_state": {"method": "r²SCAN+rVV10", "program": "dft", "energy_above_hull_meV_per_atom": 40}, "notes_on_the_results": {"notes": ["By their coarse meshes of k-points, the list's energies can be several meV off.", "The magnetic order is undecided, since the lowest states are too close to rank with confidence. One of them has a net moment of 3.0 μB per formula unit, and the values are for another. Pa spins are parallel out to 7.24 Å, and opposed in all of the Pa–Pa pairs at 8.01 Å and in none at 8.29 Å. Ce spins are parallel out to 7.24 Å, and opposed in all of the Ce–Ce pairs at 8.01 Å and in none at 8.29 Å. The spins form alternating (001) layers, 7.6 Å apart.", "This is the lowest state found from 12 collinear starts. The list's distances and energies, per Ce or Pa atom, are from rougher runs with fewer k-points, on the structure relaxed from parallel spins. With the two compared states relaxed and with the full k-points, this state lies 1.4 meV per Ce or Pa atom below the state that is the list's zero. The list leaves out further states, from +10.6 up."]}}